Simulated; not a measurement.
{"formula": "CaLa2CrO6", "space_group": "P-1", "property": "lattice thermal conductivity", "of": {"temperature_K": 300}, "method": {"name": "harmonic phonons by finite displacements in r²SCAN+U", "program": "Our DFT code for the forces and phonopy 4.13 for the interpolation, with our own scripts for the force constants and sums", "known_error": "In our tests of r²SCAN, 11 of 136 crystals with a measured structure had an imaginary mode, and in 7 crystals whose lowest mode was at 20i to 73i cm⁻¹, VASP's lay within 9 cm⁻¹ of it."}, "notes": ["Wavevectors q are in the reciprocal axes of the conventional cell.", "The remaining notes are on the crystal's structure and ground state.", "r²SCAN+U can choose the wrong magnetic order, or give one to a crystal that really has none.", "With a U, an order of the d orbitals can distort a crystal far more than it really does."], "caution": "Some of these results are doubtful; see the notes after them.", "values": {"conductivity_W_per_m_K": null}, "structure": {"cell": {"a": 5.549, "b": 5.674, "c": 5.761, "alpha": 91.7, "beta": 118.74, "gamma": 118.54}, "sites": [["Ca", "1a", 0, 0, 0], ["La", "2i", 0.4906, 0.2494, 0.7283], ["Cr", "1g", 0, 0.5, 0.5], ["O", "2i", 0.1161, 0.808, 0.3412], ["O", "2i", 0.1283, 0.3397, 0.3283], ["O", "2i", 0.4467, 0.7196, 0.828]], "relaxed_in": "r²SCAN+U (U = 1 eV on Cr)", "starting_structure": "a calculated one from the Alexandria database"}, "ground_state": {"method": "r²SCAN+U", "program": "our DFT code", "energy_above_hull_meV_per_atom": 56, "magnetic_order": "antiferromagnetic"}, "notes_on_the_results": {"notes": ["No conductivity was calculated, since the Boltzmann equation needs every phonon to be real.", "There are imaginary modes at 2 of the 8 wavevectors that were calculated. The lowest calculated mode is 71i cm⁻¹ at q = (1/2, 0, 0). It has 58% of its kinetic energy on La and 42% on O, and moves the atoms mostly along b. O moves furthest. So the crystal would distort at 0 K, unless zero-point motion prevents it. Heat can make such a structure stable, which harmonic phonons can't show.", "Its d or f orbitals are ordered, and how its modes split depends on which of their states the search found.", "The remaining notes are on the crystal's structure and ground state.", "The crystal's relaxation began in space group R-3 with 10 atoms in the primitive cell, and didn't keep that symmetry.", "In our tests on oxides of tetravalent or pentavalent Cr, so narrow a gap in r²SCAN with a U was typically a quarter of HSE06's. So it may be several times too narrow, though the only one that we could set against measurement was too wide."]}, "run_times": {"this_property": ["Our DFT code, r²SCAN+U single point, 151 runs (spin-polarised): from 28 s (20 atoms, 192 k-points) to 3.0 min (40 atoms, 96 k-points) on 16 vCPUs, summing to 3.7 h.", "Our DFT code, PBEsol+U single point, 4 runs (20 atoms, spin-polarised): from 11 s (24 k-points, light settings) to 21 s (36 k-points) on 4 vCPUs (AMD EPYC), summing to 65 s.", "Our DFT code, PBEsol+U single point, 2 runs (20 atoms, spin-polarised): 22 s (192 k-points) and 24 s (150 k-points) on 16 vCPUs (AMD EPYC).", "Our DFT code, PBEsol+U search for the lowest filling of the orbitals, 2 runs (20 atoms, 12 k-points, spin-polarised, light settings): 10 s to 2.9 min each on 4 vCPUs (AMD EPYC).", "Our DFT code, PBEsol+U relaxation (20 atoms, 72 k-points, spin-polarised, 7 steps): 33 s on 16 vCPUs (AMD EPYC).", "Our DFT code, PBEsol+U single point with band energies, 2 runs (20 atoms, 150 k-points, spin-polarised): 24 s (bands at 53 k-points) and 39 s (bands at 275 k-points) on 16 vCPUs (AMD EPYC).", "Our DFT code, PBEsol+U DFPT permittivity and Born charges with their ground state (20 atoms, 150 k-points, further k-points of its own for the field's response, spin-polarised): 4.8 min on 16 vCPUs (AMD EPYC).", "phonopy, phonon spectrum and thermal properties from given force constants (10 atoms): 6 s on 4 vCPUs (AMD EPYC).", "phonopy, phonon density of states from given force constants (10 atoms): 3 s on 4 vCPUs (AMD EPYC).", "Together these used 61 vCPU-hours."]}}